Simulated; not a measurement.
{"formula": "RbCa(NH2)3", "space_group": "C2/c", "property": "large polarons", "method": {"name": "r²SCAN, by Fröhlich's model and Feynman's solution of it, from the band masses, the Born charges and the vibrations at Γ", "program": "dft", "known_error": "In our tests on six simple semiconductors and halides, the electrons' coupling lay within 20% of the value that follows from measurements in five (listed by Devreese, arXiv:cond-mat/0004497) and was half of it in CuCl (whose measured phonon we took from memory), and holes, edges of d or f bands and compounds of Pb, Bi or Po weren't tested."}, "notes": ["Masses are in electron masses, at the polar phonons' energy from each band edge, and α is the Fröhlich coupling. The model leaves out short-range forces, which can trap a carrier whatever its α.", "Here k is in the reciprocal vectors of the cell that is given.", "The remaining notes are on the crystal's structure and ground state.", "The gap in r²SCAN is typically 20 to 30% too narrow, by our tests."], "caution": "Some of these results are doubtful; see the notes after them.", "values": {"electron_frohlich_coupling": null, "electron_polaron_binding_meV": null, "electron_polaron_mass_m_e": null, "hole_frohlich_coupling": null, "hole_polaron_binding_meV": null, "hole_polaron_mass_m_e": null, "mean_longitudinal_polar_phonon_meV": null}, "structure": {"cell": {"a": 7.096, "b": 11.754, "c": 6.621, "beta": 110.56}, "sites": [["Rb", "4e", 0, 0.2891, 0.25], ["Ca", "4a", 0, 0, 0], ["N", "4e", 0, 0.8399, 0.25], ["N", "8f", 0.2489, 0.0741, 0.3434], ["H", "8f", 0.1156, 0.2146, 0.8237], ["H", "8f", 0.1634, 0.367, 0.6948], ["H", "8f", 0.1519, 0.4916, 0.6017]], "relaxed_in": "r²SCAN", "starting_structure": "a measured one from the Crystallography Open Database"}, "ground_state": {"method": "r²SCAN", "program": "dft", "energy_above_hull_meV_per_atom": 0, "magnetic_order": "none"}, "notes_on_the_results": {"notes": ["A vibration at Γ is too near zero to tell whether the crystal would distort. It lies at 34i cm⁻¹, and its kinetic energy is 42% Rb, 26% Ca, 22% N and 10% H.", "ε∞ is 2.72. What follows is for the undistorted crystal, and leaves out any vibration that stays imaginary with the long wave's own field. By the others, 1/ε∞ − 1/ε₀, as a mean over directions, is 0.252. The longitudinal polar modes that screen most lie between 11 and 70 meV. One mean stands for them only roughly. Of all this, only ε∞ counts as a value.", "Electrons, at Γ: the conductivity mass is 0.47, and α uses ⟨√m⟩² = 0.47. Summed over the polar modes, α is 3.44, and with a mean phonon of 38 meV the length √(ħ/2mω) is 14.7 Å. The polaron is bound by 136 meV, and its mass is 0.99. None of these numbers for the electrons counts as a value, since the crystal may distort.", "Holes, at the zone-boundary point k = (0, 1, 0): the conductivity mass is 2.0, and α uses ⟨√m⟩² = 2.6. Summed over the polar modes, α is 8.31, and with a mean phonon of 36 meV the length √(ħ/2mω) is 6.3 Å. The polaron is bound by 371 meV, and its mass is 260. With the band's anisotropy, the coupling is taken to add to the polaron's mass as α = 10.26 would in a round band. By direction and band, the masses run from about 0.95 to 7.8 or more, so one mass stands for them only roughly. The polaron's binding and mass are unsure, since so strongly coupled a carrier may well trap itself and hop, which a large polaron's model doesn't describe. None of these numbers for the holes counts as a value, since the crystal may distort."]}, "run_times": {"this_property": ["r²SCAN DFPT Γ-point phonons, permittivity and Born charges with their ground state (22 atoms, 4×4×4 k-mesh, further k-points of its own for the field's response): 26 s on 16 vCPUs (AMD EPYC).", "r²SCAN single point with band energies, 2 runs (22 atoms, 36 k-points, bands at 105 k-points): 6 to 7 s each on 16 vCPUs (AMD EPYC).", "Together these used 10 vCPU-minutes."]}}